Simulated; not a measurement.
{"material": "amorphous Nb₀.₈Hf₀.₂O₁.₇₅N₀.₄₄ on GaN", "family": "amorphous insulators on GaN and silicon carbide", "design": {"channel": "GaN", "host": "Nb", "guest": "Hf", "share": 0.2, "nitrogen": 0.2}, "what": "one periodic stack of amorphous Nb₀.₈Hf₀.₂O₁.₇₅N₀.₄₄ and GaN(0001), with two interfaces", "formula": "Ga120Hf7Nb27H18N137O65", "method": "Quenched from the melt with the learned potential PET-MAD, and partly relaxed in r²SCAN with the channel's inner planes held. The barriers use this stack's line-up, HSE06 edges for the channel, and dielectric-dependent PBE0 edges for the vibrating glass. The channel is two mirrored halves, whose backs are capped with hydrogen and face each other across a gap.", "check_against_measurements": {"summary": "Barriers for holes were compared with 18 photoemission values from three groups, mostly of simple oxides on GaN. A change of insulator within one group's values was 0.63 eV off, against 1.03 eV for predicting no change, but among the metal oxides alone it was hardly better than predicting no change. Barriers for electrons failed the same check (1.6 eV off, no better than no change), and oxynitrides, the interface's own dipole and the other properties are unchecked.", "properties": {"barrier for holes": {"bar": "missed, with an error in a change of 0.63 eV, where 0.5 was allowed and predicting no change gives 1.03", "least_change_taken_as_resolved": "0.65 eV"}}, "failed": {"barrier for electrons": "an error in a change of 1.63 eV, against a bar of 0.50 and 1.60 for predicting no change"}}, "known_limit": "Against 12 measured cases on GaN and SiC, ten of this method's conduction edges were within about 0.8 eV, as often high as low. MgO's was about 3 eV too low, and that of an oxide of Al and Ti 1.5 eV too high. So a change in the barrier for electrons between insulators was no better than predicting none.", "caveats": ["By our own rule, a cell is partly crystallised if its cations' strongest Bragg peak is over half a perfect crystal's. Glassy ones have 0.15 to 0.4 of it, and some lie between.", "The hybrid's gaps of these glasses can miss those of real films by about 2 eV either way. Silica's is 9.9 eV against a measured 8.9 (Afanas'ev and Stesmans, 2000), and MgO's barriers on GaN are 2.3 eV for holes and 0.1 for electrons, against a measured 1.2 and 2.8 (Supardan and colleagues, 2019)."], "quench_ps": 13.8, "partly_crystallised": false, "strongest_bragg_peak_of_the_cations": 0.224, "barriers_ev": {"electrons": 0.686, "holes": -0.042}, "r2scan_gap_at_one_k_point_ev": 0.042, "largest_force_left_ev_angstrom": 0.125, "structure_from_learned_potential": {"lattice_angstrom": [[9.567, 5.524, 0.0], [-9.567, 5.524, 0.0], [0.0, 0.0, 48.14]], "sites_fractional": [["Ga", 0.0019, 0.5053, 0.5836], ["Ga", 0.1647, 0.8367, 0.5826], ["Ga", 0.9972, 0.0086, 0.5793], ["Ga", 0.1628, 0.3365, 0.5835], ["Ga", 0.3325, 0.6687, 0.5837], ["Ga", 0.3247, 0.1636, 0.5833], ["Ga", 0.4963, 0.5024, 0.5811], ["Ga", 0.6683, 0.8398, 0.5824], ["Ga", 0.5002, 0.0042, 0.5812], ["Ga", 0.6662, 0.3353, 0.5816], ["Ga", 0.8338, 0.6717, 0.5807], ["Ga", 0.8344, 0.173, 0.5824], ["N", 0.1675, 0.6713, 0.5697], ["N", 0.3317, 0.0019, 0.5693], ["N", 0.1669, 0.1743, 0.5686], ["N", 0.3312, 0.5022, 0.5698], ["N", 0.4987, 0.8349, 0.5701], ["N", 0.4951, 0.3324, 0.5707], ["N", 0.6641, 0.6694, 0.5695], ["N", 0.8301, 0.006, 0.568], ["N", 0.6679, 0.1715, 0.5691], ["N", 0.8342, 0.5034, 0.5696], ["N", 0.9987, 0.8388, 0.569], ["N", 0.9998, 0.3391, 0.5694], ["Ga", 0.1668, 0.667, 0.5291], ["Ga", 0.3329, 0.0001, 0.5287], ["Ga", 0.1675, 0.1686, 0.5284], ["Ga", 0.3323, 0.5001, 0.5289], ["Ga", 0.4995, 0.8329, 0.5291], ["Ga", 0.4989, 0.3326, 0.529], ["Ga", 0.6663, 0.6673, 0.5285], ["Ga", 0.8325, 0.0009, 0.528], ["Ga", 0.6675, 0.1673, 0.5285], ["Ga", 0.8343, 0.5002, 0.5287], ["Ga", 0.0004, 0.834, 0.5283], ["Ga", 0.0002, 0.3341, 0.529], ["N", 0.0, 0.5, 0.5156], ["N", 0.1667, 0.8333, 0.5156], ["N", 0.0, 0.0, 0.5156], ["N", 0.1667, 0.3333, 0.5156], ["N", 0.3333, 0.6667, 0.5156], ["N", 0.3333, 0.1667, 0.5156], ["N", 0.5, 0.5, 0.5156], ["N", 0.6667, 0.8333, 0.5156], ["N", 0.5, 0.0, 0.5156], ["N", 0.6667, 0.3333, 0.5156], ["N", 0.8333, 0.6667, 0.5156], ["N", 0.8333, 0.1667, 0.5156], ["Ga", 0.0, 0.5, 0.4749], ["Ga", 0.1667, 0.8333, 0.4749], ["Ga", 0.0, 0.0, 0.4749], ["Ga", 0.1667, 0.3333, 0.4749], ["Ga", 0.3333, 0.6667, 0.4749], ["Ga", 0.3333, 0.1667, 0.4749], ["Ga", 0.5, 0.5, 0.4749], ["Ga", 0.6667, 0.8333, 0.4749], ["Ga", 0.5, 0.0, 0.4749], ["Ga", 0.6667, 0.3333, 0.4749], ["Ga", 0.8333, 0.6667, 0.4749], ["Ga", 0.8333, 0.1667, 0.4749], ["N", 0.1667, 0.6667, 0.4616], ["N", 0.3333, 1.0, 0.4616], ["N", 0.1667, 0.1667, 0.4616], ["N", 0.3333, 0.5, 0.4616], ["N", 0.5, 0.8333, 0.4616], ["N", 0.5, 0.3333, 0.4616], ["N", 0.6667, 0.6667, 0.4616], ["N", 0.8333, 1.0, 0.4616], ["N", 0.6667, 0.1667, 0.4616], ["N", 0.8333, 0.5, 0.4616], ["N", 0.0, 0.8333, 0.4616], ["N", 1.0, 0.3333, 0.4616], ["Ga", 0.1667, 0.6667, 0.421], ["Ga", 0.3333, 1.0, 0.421], ["Ga", 0.1667, 0.1667, 0.421], ["Ga", 0.3333, 0.5, 0.421], ["Ga", 0.5, 0.8333, 0.421], ["Ga", 0.5, 0.3333, 0.421], ["Ga", 0.6667, 0.6667, 0.421], ["Ga", 0.8333, 1.0, 0.421], ["Ga", 0.6667, 0.1667, 0.421], ["Ga", 0.8333, 0.5, 0.421], ["Ga", 0.0, 0.8333, 0.421], ["Ga", 1.0, 0.3333, 0.421], ["N", 0.0, 0.5, 0.4077], ["N", 0.1667, 0.8333, 0.4077], ["N", 0.0, 0.0, 0.4077], ["N", 0.1667, 0.3333, 0.4077], ["N", 0.3333, 0.6667, 0.4077], ["N", 0.3333, 0.1667, 0.4077], ["N", 0.5, 0.5, 0.4077], ["N", 0.6667, 0.8333, 0.4077], ["N", 0.5, 0.0, 0.4077], ["N", 0.6667, 0.3333, 0.4077], ["N", 0.8333, 0.6667, 0.4077], ["N", 0.8333, 0.1667, 0.4077], ["Ga", 0.0, 0.5, 0.367], ["Ga", 0.1667, 0.8333, 0.367], ["Ga", 0.0, 0.0, 0.367], ["Ga", 0.1667, 0.3333, 0.367], ["Ga", 0.3333, 0.6667, 0.367], ["Ga", 0.3333, 0.1667, 0.367], ["Ga", 0.5, 0.5, 0.367], ["Ga", 0.6667, 0.8333, 0.367], ["Ga", 0.5, 0.0, 0.367], ["Ga", 0.6667, 0.3333, 0.367], ["Ga", 0.8333, 0.6667, 0.367], ["Ga", 0.8333, 0.1667, 0.367], ["N", 0.1667, 0.6667, 0.3537], ["N", 0.3333, 1.0, 0.3537], ["N", 0.1667, 0.1667, 0.3537], ["N", 0.3333, 0.5, 0.3537], ["N", 0.5, 0.8333, 0.3537], ["N", 0.5, 0.3333, 0.3537], ["N", 0.6667, 0.6667, 0.3537], ["N", 0.8333, 1.0, 0.3537], ["N", 0.6667, 0.1667, 0.3537], ["N", 0.8333, 0.5, 0.3537], ["N", 0.0, 0.8333, 0.3537], ["N", 1.0, 0.3333, 0.3537], ["H", 0.3333, 1.0, 0.3325], ["H", 0.1667, 0.1667, 0.3325], ["H", 0.3333, 0.5, 0.3325], ["H", 0.5, 0.8333, 0.3325], ["H", 0.6667, 0.6667, 0.3325], ["H", 0.6667, 0.1667, 0.3325], ["H", 0.8333, 0.5, 0.3325], ["H", 0.0, 0.8333, 0.3325], ["H", 1.0, 0.3333, 0.3325], ["Ga", 0.002, 0.4972, 0.0008], ["Ga", 0.1694, 0.8312, 0.0003], ["Ga", 0.0057, 0.0001, 0.0026], ["Ga", 0.1676, 0.3326, 0.0022], ["Ga", 0.3312, 0.6628, 0.0015], ["Ga", 0.3359, 0.1618, 0.0017], ["Ga", 0.4994, 0.4973, 0.0034], ["Ga", 0.6676, 0.8309, 0.003], ["Ga", 0.5002, 0.995, 0.0004], ["Ga", 0.6677, 0.3295, 0.0007], ["Ga", 0.828, 0.6622, 0.9971], ["Ga", 0.8356, 0.1627, 0.0014], ["N", 0.1658, 0.6647, 0.0136], ["N", 0.3348, 0.9959, 0.0138], ["N", 0.1719, 0.1675, 0.0142], ["N", 0.3323, 0.4985, 0.0148], ["N", 0.4989, 0.829, 0.0137], ["N", 0.5016, 0.3296, 0.0134], ["N", 0.6683, 0.6642, 0.0137], ["N", 0.8364, 0.9973, 0.0144], ["N", 0.6674, 0.1622, 0.0129], ["N", 0.8342, 0.4996, 0.0116], ["N", 0.9984, 0.8268, 0.0116], ["N", 0.9996, 0.3306, 0.0141], ["Ga", 0.1666, 0.6665, 0.0543], ["Ga", 0.3336, 0.9992, 0.0544], ["Ga", 0.1677, 0.1672, 0.0548], ["Ga", 0.3329, 0.5001, 0.055], ["Ga", 0.4995, 0.8329, 0.0545], ["Ga", 0.5002, 0.3324, 0.0545], ["Ga", 0.6679, 0.6666, 0.0545], ["Ga", 0.8339, 0.0002, 0.0549], ["Ga", 0.6667, 0.1659, 0.0541], ["Ga", 0.8337, 0.5007, 0.0535], ["Ga", 0.9994, 0.8314, 0.0536], ["Ga", 0.9999, 0.3332, 0.0546], ["N", 0.0, 0.5, 0.0672], ["N", 0.1667, 0.8333, 0.0672], ["N", 0.0, 0.0, 0.0672], ["N", 0.1667, 0.3333, 0.0672], ["N", 0.3333, 0.6667, 0.0672], ["N", 0.3333, 0.1667, 0.0672], ["N", 0.5, 0.5, 0.0672], ["N", 0.6667, 0.8333, 0.0672], ["N", 0.5, 0.0, 0.0672], ["N", 0.6667, 0.3333, 0.0672], ["N", 0.8333, 0.6667, 0.0672], ["N", 0.8333, 0.1667, 0.0672], ["Ga", 0.0, 0.5, 0.1079], ["Ga", 0.1667, 0.8333, 0.1079], ["Ga", 0.0, 0.0, 0.1079], ["Ga", 0.1667, 0.3333, 0.1079], ["Ga", 0.3333, 0.6667, 0.1079], ["Ga", 0.3333, 0.1667, 0.1079], ["Ga", 0.5, 0.5, 0.1079], ["Ga", 0.6667, 0.8333, 0.1079], ["Ga", 0.5, 0.0, 0.1079], ["Ga", 0.6667, 0.3333, 0.1079], ["Ga", 0.8333, 0.6667, 0.1079], ["Ga", 0.8333, 0.1667, 0.1079], ["N", 0.1667, 0.6667, 0.1212], ["N", 0.3333, 1.0, 0.1212], ["N", 0.1667, 0.1667, 0.1212], ["N", 0.3333, 0.5, 0.1212], ["N", 0.5, 0.8333, 0.1212], ["N", 0.5, 0.3333, 0.1212], ["N", 0.6667, 0.6667, 0.1212], ["N", 0.8333, 1.0, 0.1212], ["N", 0.6667, 0.1667, 0.1212], ["N", 0.8333, 0.5, 0.1212], ["N", 0.0, 0.8333, 0.1212], ["N", 1.0, 0.3333, 0.1212], ["Ga", 0.1667, 0.6667, 0.1619], ["Ga", 0.3333, 1.0, 0.1619], ["Ga", 0.1667, 0.1667, 0.1619], ["Ga", 0.3333, 0.5, 0.1619], ["Ga", 0.5, 0.8333, 0.1619], ["Ga", 0.5, 0.3333, 0.1619], ["Ga", 0.6667, 0.6667, 0.1619], ["Ga", 0.8333, 1.0, 0.1619], ["Ga", 0.6667, 0.1667, 0.1619], ["Ga", 0.8333, 0.5, 0.1619], ["Ga", 0.0, 0.8333, 0.1619], ["Ga", 1.0, 0.3333, 0.1619], ["N", 0.0, 0.5, 0.1751], ["N", 0.1667, 0.8333, 0.1751], ["N", 0.0, 0.0, 0.1751], ["N", 0.1667, 0.3333, 0.1751], ["N", 0.3333, 0.6667, 0.1751], ["N", 0.3333, 0.1667, 0.1751], ["N", 0.5, 0.5, 0.1751], ["N", 0.6667, 0.8333, 0.1751], ["N", 0.5, 0.0, 0.1751], ["N", 0.6667, 0.3333, 0.1751], ["N", 0.8333, 0.6667, 0.1751], ["N", 0.8333, 0.1667, 0.1751], ["Ga", 0.0, 0.5, 0.2158], ["Ga", 0.1667, 0.8333, 0.2158], ["Ga", 0.0, 0.0, 0.2158], ["Ga", 0.1667, 0.3333, 0.2158], ["Ga", 0.3333, 0.6667, 0.2158], ["Ga", 0.3333, 0.1667, 0.2158], ["Ga", 0.5, 0.5, 0.2158], ["Ga", 0.6667, 0.8333, 0.2158], ["Ga", 0.5, 0.0, 0.2158], ["Ga", 0.6667, 0.3333, 0.2158], ["Ga", 0.8333, 0.6667, 0.2158], ["Ga", 0.8333, 0.1667, 0.2158], ["N", 0.1667, 0.6667, 0.2291], ["N", 0.3333, 1.0, 0.2291], ["N", 0.1667, 0.1667, 0.2291], ["N", 0.3333, 0.5, 0.2291], ["N", 0.5, 0.8333, 0.2291], ["N", 0.5, 0.3333, 0.2291], ["N", 0.6667, 0.6667, 0.2291], ["N", 0.8333, 1.0, 0.2291], ["N", 0.6667, 0.1667, 0.2291], ["N", 0.8333, 0.5, 0.2291], ["N", 0.0, 0.8333, 0.2291], ["N", 1.0, 0.3333, 0.2291], ["H", 0.3333, 1.0, 0.2503], ["H", 0.1667, 0.1667, 0.2503], ["H", 0.3333, 0.5, 0.2503], ["H", 0.5, 0.8333, 0.2503], ["H", 0.6667, 0.6667, 0.2503], ["H", 0.6667, 0.1667, 0.2503], ["H", 0.8333, 0.5, 0.2503], ["H", 0.0, 0.8333, 0.2503], ["H", 1.0, 0.3333, 0.2503], ["O", 0.6814, 0.3492, 0.7333], ["O", 0.3406, 0.8443, 0.7586], ["O", 0.8695, 0.2437, 0.7576], ["Nb", 0.06, 0.2774, 0.7554], ["N", 0.6275, 0.4746, 0.8392], ["O", 0.9494, 0.5996, 0.9255], ["O", 0.9147, 0.9039, 0.6606], ["O", 0.419, 0.603, 0.6785], ["Hf", 0.9988, 0.3278, 0.9375], ["O", 0.669, 0.6388, 0.7316], ["Nb", 0.5328, 0.8485, 0.9373], ["N", 0.2157, 0.0538, 0.9143], ["Nb", 0.6611, 0.286, 0.9249], ["O", 0.3209, 0.6502, 0.962], ["Nb", 0.1793, 0.6955, 0.6421], ["O", 0.4966, 0.1194, 0.916], ["Hf", 0.285, 0.6399, 0.7639], ["O", 0.3948, 0.4828, 0.872], ["O", 0.473, 0.4952, 0.9655], ["Nb", 0.0143, 0.6568, 0.757], ["O", 0.666, 0.3603, 0.6206], ["N", 0.09, 0.6987, 0.6751], ["O", 0.4901, 0.6684, 0.9223], ["O", 0.2656, 0.1143, 0.6201], ["N", 0.1701, 0.3501, 0.7228], ["O", 0.1936, 0.8292, 0.9612], ["Nb", 0.1129, 0.9752, 0.6397], ["O", 0.1627, 0.4944, 0.6645], ["N", 0.6547, 0.438, 0.9068], ["N", 0.8973, 0.6022, 0.7218], ["O", 0.3306, 0.2451, 0.836], ["O", 0.5215, 0.0378, 0.6188], ["Nb", 0.6791, 0.4986, 0.7145], ["Nb", 0.325, 0.0043, 0.7574], ["Nb", 0.3673, 0.1923, 0.6893], ["O", 0.9252, 0.4729, 0.8318], ["O", 0.0886, 0.0048, 0.8639], ["O", 0.0294, 0.491, 0.9624], ["Hf", 0.8014, 0.5186, 0.8123], ["O", 0.8573, 0.1913, 0.621], ["O", 0.1937, 0.0382, 0.6741], ["O", 0.1417, 0.6496, 0.7907], ["O", 0.8981, 0.7183, 0.7968], ["O", 0.3207, 0.1299, 0.9624], ["Nb", 0.834, 0.9987, 0.6455], ["Nb", 0.585, 0.6675, 0.7672], ["O", 0.5583, 0.5041, 0.7841], ["Nb", 0.1916, 0.1659, 0.9391], ["O", 0.6981, 0.5256, 0.6748], ["Nb", 0.3513, 0.4568, 0.7078], ["O", 0.4241, 0.6048, 0.7394], ["N", 0.4666, 0.3729, 0.7143], ["Nb", 0.5208, 0.0183, 0.6561], ["Hf", 0.0986, 0.492, 0.8179], ["O", 0.6642, 0.3179, 0.962], ["N", 0.1714, 0.4926, 0.9139], ["Nb", 0.7071, 0.2623, 0.7644], ["O", 0.3222, 0.6533, 0.6224], ["Nb", 0.3555, 0.5059, 0.9407], ["Nb", 0.3267, 0.4811, 0.6478], ["O", 0.4894, 0.9725, 0.9615], ["Nb", 0.9898, 0.3348, 0.6483], ["O", 0.5439, 0.0983, 0.7588], ["Nb", 0.0121, 0.5533, 0.6997], ["Nb", 0.5769, 0.5003, 0.8741], ["N", 0.1247, 0.6, 0.7344], ["N", 0.6516, 0.3064, 0.7993], ["O", 0.1621, 0.3556, 0.6221], ["O", 0.8611, 0.1596, 0.9628], ["O", 0.6763, 0.8555, 0.9642], ["O", 0.1686, 0.8194, 0.9076], ["N", 0.0778, 0.255, 0.8679], ["O", 0.026, 0.0242, 0.9641], ["O", 0.9965, 0.0305, 0.6175], ["Hf", 0.8554, 0.9934, 0.9407], ["O", 0.808, 0.6563, 0.6197], ["O", 0.8699, 0.4877, 0.7741], ["O", 0.1745, 0.3403, 0.9627], ["O", 0.3284, 0.076, 0.7229], ["O", 0.0244, 0.091, 0.7612], ["O", 0.3525, 0.1445, 0.784], ["O", 0.6892, 0.6717, 0.8889], ["O", 0.319, 0.3403, 0.9205], ["O", 0.9761, 0.1808, 0.6653], ["O", 0.3649, 0.8243, 0.9205], ["O", 0.7839, 0.649, 0.9583], ["O", 0.6855, 0.9663, 0.9169], ["O", 0.8278, 0.2933, 0.9158], ["Nb", 0.6655, 0.5084, 0.6368], ["Nb", 0.966, 0.9079, 0.7794], ["N", 0.1394, 0.8257, 0.6225], ["O", 0.0205, 0.1623, 0.9215], ["O", 0.9265, 0.7039, 0.8793], ["O", 0.9031, 0.8573, 0.9185], ["O", 0.4978, 0.505, 0.6225], ["Nb", 0.1397, 0.1602, 0.8387], ["Hf", 0.1549, 0.6579, 0.9345], ["Hf", 0.4818, 0.3213, 0.8055], ["O", 0.3609, 0.8512, 0.6608], ["O", 0.2155, 0.5862, 0.8515], ["O", 0.0338, 0.0223, 0.8118], ["O", 0.6813, 0.0063, 0.6661], ["N", 0.0999, 0.8729, 0.7605], ["N", 0.5043, 0.1742, 0.6723], ["Nb", 0.2126, 0.4509, 0.8752], ["O", 0.0222, 0.5165, 0.6223], ["N", 0.1619, 0.4188, 0.782], ["O", 0.7054, 0.8741, 0.6197], ["O", 0.7641, 0.83, 0.7717], ["Nb", 0.3217, 0.9765, 0.9333], ["Nb", 0.0435, 0.8768, 0.8918], ["Nb", 0.8037, 0.6316, 0.9201], ["N", 0.3165, 0.3368, 0.6702], ["N", 0.0967, 0.3126, 0.8382], ["O", 0.8995, 0.3846, 0.6765], ["O", 0.4666, 0.7051, 0.7876]]}, "structure_after_r2scan": {"lattice_angstrom": [[9.567, 5.524, 0.0], [-9.567, 5.524, 0.0], [0.0, 0.0, 48.14]], "sites_fractional": [["Ga", 0.0026, 0.5036, 0.5841], ["Ga", 0.1653, 0.835, 0.5833], ["Ga", 0.9983, 0.0074, 0.5797], ["Ga", 0.1643, 0.3356, 0.5835], ["Ga", 0.3331, 0.6677, 0.5841], ["Ga", 0.3254, 0.1624, 0.5834], ["Ga", 0.4975, 0.5021, 0.5813], ["Ga", 0.6696, 0.8393, 0.5829], ["Ga", 0.5012, 0.0034, 0.5816], ["Ga", 0.6666, 0.3344, 0.5816], ["Ga", 0.8339, 0.6701, 0.5811], ["Ga", 0.8353, 0.1716, 0.5829], ["N", 0.1676, 0.6697, 0.5699], ["N", 0.3326, 0.0005, 0.5695], ["N", 0.1675, 0.1731, 0.5686], ["N", 0.3324, 0.5017, 0.5697], ["N", 0.4998, 0.8344, 0.5703], ["N", 0.4957, 0.3318, 0.5705], ["N", 0.6652, 0.6691, 0.5694], ["N", 0.8315, 0.0055, 0.5681], ["N", 0.6688, 0.1706, 0.5692], ["N", 0.8352, 0.5025, 0.5697], ["N", 0.9993, 0.8375, 0.5692], ["N", 0.0007, 0.338, 0.5695], ["Ga", 0.1668, 0.6669, 0.5294], ["Ga", 0.3329, 0.9998, 0.529], ["Ga", 0.1675, 0.1686, 0.5285], ["Ga", 0.3325, 0.5001, 0.529], ["Ga", 0.4996, 0.8329, 0.5293], ["Ga", 0.4988, 0.3325, 0.5291], ["Ga", 0.6665, 0.6675, 0.5287], ["Ga", 0.8327, 0.0009, 0.5283], ["Ga", 0.6676, 0.1672, 0.5287], ["Ga", 0.8345, 0.5002, 0.5289], ["Ga", 0.0004, 0.8338, 0.5286], ["Ga", 0.0003, 0.3341, 0.5292], ["N", 0.0, 0.5, 0.5156], ["N", 0.1667, 0.8333, 0.5156], ["N", 0.0, 0.0, 0.5156], ["N", 0.1667, 0.3333, 0.5156], ["N", 0.3333, 0.6667, 0.5156], ["N", 0.3333, 0.1667, 0.5156], ["N", 0.5, 0.5, 0.5156], ["N", 0.6667, 0.8333, 0.5156], ["N", 0.5, 0.0, 0.5156], ["N", 0.6667, 0.3333, 0.5156], ["N", 0.8333, 0.6667, 0.5156], ["N", 0.8333, 0.1667, 0.5156], ["Ga", 0.0, 0.5, 0.4749], ["Ga", 0.1667, 0.8333, 0.4749], ["Ga", 0.0, 0.0, 0.4749], ["Ga", 0.1667, 0.3333, 0.4749], ["Ga", 0.3333, 0.6667, 0.4749], ["Ga", 0.3333, 0.1667, 0.4749], ["Ga", 0.5, 0.5, 0.4749], ["Ga", 0.6667, 0.8333, 0.4749], ["Ga", 0.5, 0.0, 0.4749], ["Ga", 0.6667, 0.3333, 0.4749], ["Ga", 0.8333, 0.6667, 0.4749], ["Ga", 0.8333, 0.1667, 0.4749], ["N", 0.1667, 0.6667, 0.4616], ["N", 0.3333, 1.0, 0.4616], ["N", 0.1667, 0.1667, 0.4616], ["N", 0.3333, 0.5, 0.4616], ["N", 0.5, 0.8333, 0.4616], ["N", 0.5, 0.3333, 0.4616], ["N", 0.6667, 0.6667, 0.4616], ["N", 0.8333, 1.0, 0.4616], ["N", 0.6667, 0.1667, 0.4616], ["N", 0.8333, 0.5, 0.4616], ["N", 0.0, 0.8333, 0.4616], ["N", 1.0, 0.3333, 0.4616], ["Ga", 0.1667, 0.6667, 0.421], ["Ga", 0.3333, 1.0, 0.421], ["Ga", 0.1667, 0.1667, 0.421], ["Ga", 0.3333, 0.5, 0.421], ["Ga", 0.5, 0.8333, 0.421], ["Ga", 0.5, 0.3333, 0.421], ["Ga", 0.6667, 0.6667, 0.421], ["Ga", 0.8333, 1.0, 0.421], ["Ga", 0.6667, 0.1667, 0.421], ["Ga", 0.8333, 0.5, 0.421], ["Ga", 0.0, 0.8333, 0.421], ["Ga", 1.0, 0.3333, 0.421], ["N", 0.0, 0.5, 0.4077], ["N", 0.1667, 0.8333, 0.4077], ["N", 0.0, 0.0, 0.4077], ["N", 0.1667, 0.3333, 0.4077], ["N", 0.3333, 0.6667, 0.4077], ["N", 0.3333, 0.1667, 0.4077], ["N", 0.5, 0.5, 0.4077], ["N", 0.6667, 0.8333, 0.4077], ["N", 0.5, 0.0, 0.4077], ["N", 0.6667, 0.3333, 0.4077], ["N", 0.8333, 0.6667, 0.4077], ["N", 0.8333, 0.1667, 0.4077], ["Ga", 0.0, 0.5, 0.367], ["Ga", 0.1667, 0.8333, 0.367], ["Ga", 0.0, 0.0, 0.367], ["Ga", 0.1667, 0.3333, 0.367], ["Ga", 0.3333, 0.6667, 0.367], ["Ga", 0.3333, 0.1667, 0.367], ["Ga", 0.5, 0.5, 0.367], ["Ga", 0.6667, 0.8333, 0.367], ["Ga", 0.5, 0.0, 0.367], ["Ga", 0.6667, 0.3333, 0.367], ["Ga", 0.8333, 0.6667, 0.367], ["Ga", 0.8333, 0.1667, 0.367], ["N", 0.1667, 0.6667, 0.3537], ["N", 0.3333, 1.0, 0.3537], ["N", 0.1667, 0.1667, 0.3537], ["N", 0.3333, 0.5, 0.3537], ["N", 0.5, 0.8333, 0.3537], ["N", 0.5, 0.3333, 0.3537], ["N", 0.6667, 0.6667, 0.3537], ["N", 0.8333, 1.0, 0.3537], ["N", 0.6667, 0.1667, 0.3537], ["N", 0.8333, 0.5, 0.3537], ["N", 0.0, 0.8333, 0.3537], ["N", 1.0, 0.3333, 0.3537], ["H", 0.3333, 1.0, 0.3325], ["H", 0.1667, 0.1667, 0.3325], ["H", 0.3333, 0.5, 0.3325], ["H", 0.5, 0.8333, 0.3325], ["H", 0.6667, 0.6667, 0.3325], ["H", 0.6667, 0.1667, 0.3325], ["H", 0.8333, 0.5, 0.3325], ["H", 0.0, 0.8333, 0.3325], ["H", 1.0, 0.3333, 0.3325], ["Ga", 0.002, 0.4974, 0.0002], ["Ga", 0.1685, 0.8307, 0.9997], ["Ga", 0.0044, 0.9999, 0.0019], ["Ga", 0.1671, 0.3329, 0.0016], ["Ga", 0.331, 0.6626, 0.0009], ["Ga", 0.3351, 0.1624, 0.0012], ["Ga", 0.4987, 0.4965, 0.0021], ["Ga", 0.6672, 0.8309, 0.0021], ["Ga", 0.4987, 0.995, 0.9997], ["Ga", 0.6672, 0.3297, 0.0001], ["Ga", 0.8284, 0.6631, 0.9957], ["Ga", 0.8349, 0.1626, 0.0008], ["N", 0.1662, 0.6645, 0.0136], ["N", 0.3338, 0.996, 0.0137], ["N", 0.1708, 0.1674, 0.0141], ["N", 0.3326, 0.4987, 0.0146], ["N", 0.4987, 0.8295, 0.0135], ["N", 0.5014, 0.3298, 0.0134], ["N", 0.6678, 0.6637, 0.0131], ["N", 0.8355, 0.9973, 0.0143], ["N", 0.6665, 0.1622, 0.0127], ["N", 0.834, 0.5003, 0.0114], ["N", 0.9979, 0.8269, 0.0116], ["N", 0.9992, 0.3308, 0.014], ["Ga", 0.1667, 0.6665, 0.054], ["Ga", 0.3334, 0.9992, 0.0541], ["Ga", 0.1675, 0.1672, 0.0545], ["Ga", 0.3331, 0.5002, 0.0546], ["Ga", 0.4995, 0.833, 0.0541], ["Ga", 0.5001, 0.3326, 0.0542], ["Ga", 0.6679, 0.6664, 0.0539], ["Ga", 0.8338, 0.0001, 0.0545], ["Ga", 0.6664, 0.1658, 0.0537], ["Ga", 0.8337, 0.501, 0.053], ["Ga", 0.9991, 0.8313, 0.0532], ["Ga", 0.9999, 0.3332, 0.0543], ["N", 0.0, 0.5, 0.0672], ["N", 0.1667, 0.8333, 0.0672], ["N", 0.0, 0.0, 0.0672], ["N", 0.1667, 0.3333, 0.0672], ["N", 0.3333, 0.6667, 0.0672], ["N", 0.3333, 0.1667, 0.0672], ["N", 0.5, 0.5, 0.0672], ["N", 0.6667, 0.8333, 0.0672], ["N", 0.5, 0.0, 0.0672], ["N", 0.6667, 0.3333, 0.0672], ["N", 0.8333, 0.6667, 0.0672], ["N", 0.8333, 0.1667, 0.0672], ["Ga", 0.0, 0.5, 0.1079], ["Ga", 0.1667, 0.8333, 0.1079], ["Ga", 0.0, 0.0, 0.1079], ["Ga", 0.1667, 0.3333, 0.1079], ["Ga", 0.3333, 0.6667, 0.1079], ["Ga", 0.3333, 0.1667, 0.1079], ["Ga", 0.5, 0.5, 0.1079], ["Ga", 0.6667, 0.8333, 0.1079], ["Ga", 0.5, 0.0, 0.1079], ["Ga", 0.6667, 0.3333, 0.1079], ["Ga", 0.8333, 0.6667, 0.1079], ["Ga", 0.8333, 0.1667, 0.1079], ["N", 0.1667, 0.6667, 0.1212], ["N", 0.3333, 1.0, 0.1212], ["N", 0.1667, 0.1667, 0.1212], ["N", 0.3333, 0.5, 0.1212], ["N", 0.5, 0.8333, 0.1212], ["N", 0.5, 0.3333, 0.1212], ["N", 0.6667, 0.6667, 0.1212], ["N", 0.8333, 1.0, 0.1212], ["N", 0.6667, 0.1667, 0.1212], ["N", 0.8333, 0.5, 0.1212], ["N", 0.0, 0.8333, 0.1212], ["N", 1.0, 0.3333, 0.1212], ["Ga", 0.1667, 0.6667, 0.1619], ["Ga", 0.3333, 1.0, 0.1619], ["Ga", 0.1667, 0.1667, 0.1619], ["Ga", 0.3333, 0.5, 0.1619], ["Ga", 0.5, 0.8333, 0.1619], ["Ga", 0.5, 0.3333, 0.1619], ["Ga", 0.6667, 0.6667, 0.1619], ["Ga", 0.8333, 1.0, 0.1619], ["Ga", 0.6667, 0.1667, 0.1619], ["Ga", 0.8333, 0.5, 0.1619], ["Ga", 0.0, 0.8333, 0.1619], ["Ga", 1.0, 0.3333, 0.1619], ["N", 0.0, 0.5, 0.1751], ["N", 0.1667, 0.8333, 0.1751], ["N", 0.0, 0.0, 0.1751], ["N", 0.1667, 0.3333, 0.1751], ["N", 0.3333, 0.6667, 0.1751], ["N", 0.3333, 0.1667, 0.1751], ["N", 0.5, 0.5, 0.1751], ["N", 0.6667, 0.8333, 0.1751], ["N", 0.5, 0.0, 0.1751], ["N", 0.6667, 0.3333, 0.1751], ["N", 0.8333, 0.6667, 0.1751], ["N", 0.8333, 0.1667, 0.1751], ["Ga", 0.0, 0.5, 0.2158], ["Ga", 0.1667, 0.8333, 0.2158], ["Ga", 0.0, 0.0, 0.2158], ["Ga", 0.1667, 0.3333, 0.2158], ["Ga", 0.3333, 0.6667, 0.2158], ["Ga", 0.3333, 0.1667, 0.2158], ["Ga", 0.5, 0.5, 0.2158], ["Ga", 0.6667, 0.8333, 0.2158], ["Ga", 0.5, 0.0, 0.2158], ["Ga", 0.6667, 0.3333, 0.2158], ["Ga", 0.8333, 0.6667, 0.2158], ["Ga", 0.8333, 0.1667, 0.2158], ["N", 0.1667, 0.6667, 0.2291], ["N", 0.3333, 1.0, 0.2291], ["N", 0.1667, 0.1667, 0.2291], ["N", 0.3333, 0.5, 0.2291], ["N", 0.5, 0.8333, 0.2291], ["N", 0.5, 0.3333, 0.2291], ["N", 0.6667, 0.6667, 0.2291], ["N", 0.8333, 1.0, 0.2291], ["N", 0.6667, 0.1667, 0.2291], ["N", 0.8333, 0.5, 0.2291], ["N", 0.0, 0.8333, 0.2291], ["N", 1.0, 0.3333, 0.2291], ["H", 0.3333, 1.0, 0.2503], ["H", 0.1667, 0.1667, 0.2503], ["H", 0.3333, 0.5, 0.2503], ["H", 0.5, 0.8333, 0.2503], ["H", 0.6667, 0.6667, 0.2503], ["H", 0.6667, 0.1667, 0.2503], ["H", 0.8333, 0.5, 0.2503], ["H", 0.0, 0.8333, 0.2503], ["H", 1.0, 0.3333, 0.2503], ["O", 0.6946, 0.345, 0.7329], ["O", 0.3453, 0.8356, 0.7579], ["O", 0.8773, 0.2321, 0.7573], ["Nb", 0.0685, 0.274, 0.7554], ["N", 0.6265, 0.4622, 0.8377], ["O", 0.9478, 0.5913, 0.9235], ["O", 0.9175, 0.902, 0.6607], ["O", 0.4201, 0.5996, 0.6783], ["Hf", 0.9939, 0.326, 0.9369], ["O", 0.6724, 0.6376, 0.7291], ["Nb", 0.5281, 0.8458, 0.9366], ["N", 0.2151, 0.0558, 0.9148], ["Nb", 0.6585, 0.2854, 0.9246], ["O", 0.3245, 0.6505, 0.9618], ["Nb", 0.1828, 0.6943, 0.6436], ["O", 0.4954, 0.1216, 0.9156], ["Hf", 0.2904, 0.6328, 0.7642], ["O", 0.3949, 0.4743, 0.8704], ["O", 0.4713, 0.487, 0.9646], ["Nb", 0.0167, 0.6501, 0.7591], ["O", 0.6632, 0.3561, 0.6204], ["N", 0.0942, 0.6926, 0.6762], ["O", 0.4915, 0.6657, 0.9219], ["O", 0.2684, 0.1124, 0.6199], ["N", 0.1785, 0.3455, 0.7223], ["O", 0.1879, 0.8219, 0.9614], ["Nb", 0.1164, 0.9745, 0.6401], ["O", 0.1649, 0.4887, 0.6643], ["N", 0.6565, 0.4404, 0.9059], ["N", 0.9059, 0.6026, 0.7241], ["O", 0.3207, 0.2466, 0.831], ["O", 0.5255, 0.0341, 0.6191], ["Nb", 0.6806, 0.4911, 0.7146], ["Nb", 0.3312, 0.9965, 0.7572], ["Nb", 0.3725, 0.1879, 0.69], ["O", 0.9304, 0.4721, 0.8328], ["O", 0.1181, 0.0094, 0.8617], ["O", 0.0285, 0.4903, 0.9623], ["Hf", 0.8046, 0.5072, 0.8117], ["O", 0.8575, 0.1878, 0.6212], ["O", 0.1968, 0.0369, 0.6743], ["O", 0.153, 0.6451, 0.7915], ["O", 0.9008, 0.6996, 0.7923], ["O", 0.3186, 0.1346, 0.9627], ["Nb", 0.8377, 0.9982, 0.646], ["Nb", 0.5917, 0.6642, 0.7655], ["O", 0.5653, 0.4982, 0.7811], ["Nb", 0.1885, 0.1669, 0.9392], ["O", 0.7057, 0.5173, 0.6749], ["Nb", 0.3588, 0.4538, 0.7075], ["O", 0.4293, 0.6008, 0.7387], ["N", 0.4735, 0.3676, 0.715], ["Nb", 0.5253, 0.0138, 0.6565], ["Hf", 0.1025, 0.4864, 0.8192], ["O", 0.6623, 0.3168, 0.9619], ["N", 0.1679, 0.4893, 0.9134], ["Nb", 0.7139, 0.2524, 0.7637], ["O", 0.3232, 0.6509, 0.6223], ["Nb", 0.3539, 0.5048, 0.9399], ["Nb", 0.3289, 0.476, 0.6478], ["O", 0.4824, 0.9704, 0.9613], ["Nb", 0.9917, 0.3349, 0.6485], ["O", 0.5526, 0.089, 0.7577], ["Nb", 0.0132, 0.5473, 0.7019], ["Nb", 0.5788, 0.4976, 0.8729], ["N", 0.1283, 0.5897, 0.735], ["N", 0.6551, 0.3003, 0.7978], ["O", 0.1658, 0.3537, 0.6219], ["O", 0.8596, 0.1597, 0.9628], ["O", 0.6775, 0.8541, 0.9639], ["O", 0.1673, 0.8203, 0.9073], ["N", 0.073, 0.2411, 0.8674], ["O", 0.0203, 0.0204, 0.9639], ["O", 0.9997, 0.0292, 0.6176], ["Hf", 0.8512, 0.99, 0.9397], ["O", 0.8055, 0.6507, 0.6198], ["O", 0.8844, 0.4723, 0.7749], ["O", 0.1735, 0.3394, 0.9628], ["O", 0.3316, 0.0678, 0.7227], ["O", 0.0415, 0.0903, 0.7619], ["O", 0.3629, 0.1357, 0.7836], ["O", 0.6916, 0.6714, 0.8856], ["O", 0.3093, 0.3398, 0.9187], ["O", 0.9814, 0.1785, 0.6645], ["O", 0.3597, 0.8156, 0.9197], ["O", 0.7938, 0.6542, 0.9569], ["O", 0.6824, 0.9668, 0.9168], ["O", 0.8237, 0.2891, 0.9154], ["Nb", 0.6642, 0.503, 0.6373], ["Nb", 0.9713, 0.9053, 0.7783], ["N", 0.1414, 0.8231, 0.6229], ["O", 0.0152, 0.1617, 0.9217], ["O", 0.9306, 0.7116, 0.8802], ["O", 0.9027, 0.8616, 0.9171], ["O", 0.4998, 0.5046, 0.622], ["Nb", 0.1332, 0.1536, 0.8364], ["Hf", 0.1528, 0.658, 0.9336], ["Hf", 0.4869, 0.3197, 0.804], ["O", 0.3637, 0.8479, 0.6613], ["O", 0.2189, 0.5807, 0.8523], ["O", 0.0135, 0.9988, 0.8128], ["O", 0.6857, 0.003, 0.6668], ["N", 0.11, 0.87, 0.7615], ["N", 0.5082, 0.1678, 0.6726], ["Nb", 0.2126, 0.4401, 0.8757], ["O", 0.0203, 0.5109, 0.6227], ["N", 0.1692, 0.4115, 0.7826], ["O", 0.7085, 0.8734, 0.6199], ["O", 0.7725, 0.8262, 0.7699], ["Nb", 0.32, 0.9725, 0.9328], ["Nb", 0.053, 0.8889, 0.8913], ["Nb", 0.8101, 0.6352, 0.9179], ["N", 0.3277, 0.3341, 0.6693], ["N", 0.0866, 0.3049, 0.8402], ["O", 0.9035, 0.3797, 0.6773], ["O", 0.4762, 0.7006, 0.7869]]}, "definitions": "The barrier for holes is the channel's valence edge less the insulator's, and that for electrons is the insulator's conduction edge less the channel's. By our own rule, the glass's valence edge passes over one filled level for every 20 anions, which in oxides usually puts it 0.2 to 0.7 eV under the highest, and with nitrogen can put it further. Its conduction edge passes over up to as many empty levels that are spread over fewer than ten atoms.", "run_times": ["r²SCAN and HSE06 on the channel's crystal (4 atoms): 11 s on 16 vCPUs (Intel Xeon).", "melt, quench and vibrations of the glass with PET-MAD, 6 runs (99 atoms): 1,753 to 5,155 s each on 4 vCPUs (AMD EPYC).", "r²SCAN relaxation of the glass in the DFT code, 6 runs (99 atoms): 224 to 761 s each on 16 vCPUs (AMD EPYC).", "levels of the glass in the DFT code, once with HSE06 and twice with dielectric-dependent PBE0, 6 runs (99 atoms): 267 to 643 s each on 16 vCPUs (AMD EPYC, Intel Xeon).", "melt and quench of the insulator on the channel with PET-MAD, 10 runs (284 atoms): 908 to 1,603 s each on 16 vCPUs (AMD EPYC).", "r²SCAN relaxation of the stack in the DFT code, 10 runs (374 atoms): 528 to 2,348 s each on 16 vCPUs (Intel Xeon)."]}